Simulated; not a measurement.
{"formula": "EuZn2P2", "space_group": "P-3m1", "property": "plasma frequency and Fermi velocity", "method": {"name": "r²SCAN", "program": "The DFT code and BoltzTraP2 26.3.1", "known_error": "In our tests on 28 metals, its plasma frequencies missed the measured ones by 13% in the median and were mostly too high, most of all in the magnets Fe and FeSn, at 1.7 and 2.6 times the measured."}, "notes": ["BoltzTraP2 interpolated the bands from 664 irreducible k-points. The sums over the Fermi surface are at 300 K, without spin–orbit coupling. The plasma frequency is Drude's, unscreened. All electrons are taken to have one mean free path λ, which isn't calculated. Correlations that make electrons heavier are left out.", "r²SCAN puts europium's filled 4f states too high, so the real crystal may be a semiconductor, with no Fermi surface.", "These are the figures of the magnetic order that is given, and can change much with that order.", "The remaining notes are on the crystal's structure and ground state.", "r²SCAN can make the volume of a compound of divalent Eu 5% too small.", "r²SCAN can choose the wrong magnetic order in a metal."], "caution": "Some of these results are doubtful; see the notes after them.", "structure": {"cell": {"a": 4.059, "c": 6.89}, "sites": [["Eu", "1a", 0, 0, 0], ["Zn", "2d", "1/3", "2/3", 0.3666], ["P", "2d", "1/3", "2/3", 0.7306]], "relaxed_in": "r²SCAN", "starting_structure": "a calculated one from the Materials Project"}, "values": {"plasma_frequency_eV": 1.2, "rms_fermi_velocity_1e5_m_per_s": 2.97, "resistivity_times_mean_free_path_1e-16_ohm_m2": 116, "lowest_plasma_frequency_eV": 0.55, "highest_plasma_frequency_eV": 1.41, "resistivity_times_mean_free_path_along_best_axis_1e-16_ohm_m2": 87.0, "resistivity_times_mean_free_path_along_worst_axis_1e-16_ohm_m2": 338, "spin_polarisation_of_current_percent": 100}, "ground_state": {"method": "r²SCAN", "program": "dft", "energy_above_hull_meV_per_atom": 0, "magnetic_order": "ferromagnetic", "kind_of_order_is_decided_in_this_method": false}, "notes_on_the_results": {"notes": ["The plasma frequency is 1.41 eV in the ab plane and 0.55 along c, with a root mean square of 1.20.", "The resistivity times λ is 87.0 × 10⁻¹⁶ Ω m² in the ab plane and 338 along c, with a harmonic mean of 116.", "The mean plasma frequency is 1.20 eV for the majority spin and 0.01 eV for the minority spin, which add in squares. In these sums the two spins have 0.12 and 0.00 states per eV and atom. With one relaxation time, the current's spin polarisation is 100%, in favour of the majority spin.", "In this method it has few carriers, whose number rests on a slight overlap of the bands, so these figures are only rough.", "The remaining notes are on the crystal's structure and ground state.", "The magnetic order is undecided, since the lowest states are too close to rank with confidence.", "r²SCAN puts europium's filled 4f states too high, which often closes a gap, and then makes its magnetic order unreliable. In that functional the crystal's electrons nearly fill whole bands, so the real one may well be a semiconductor."]}, "run_times": {"this_property": ["r²SCAN single point with band energies, 5 runs (5 atoms, 1,176 k-points, spin-polarised): from 8 s (bands at 101 k-points) to 15 s (bands at 320 k-points) on 16 vCPUs (AMD EPYC), summing to 62 s.", "BoltzTraP2, band interpolation and Boltzmann transport, 3 runs (5 atoms, 9 bands): from 11 s (101 irreducible k-points) to 11 s (664 irreducible k-points) on 4 vCPUs (Intel Xeon), summing to 33 s.", "Together these used 19 vCPU-minutes."]}}